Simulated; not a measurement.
{"formula": "C7H7KO6S", "space_group": "P-1", "property": "lattice thermal conductivity", "of": {"temperature_K": 300}, "method": {"name": "the phonons' Boltzmann equation with three-phonon, four-phonon and isotope scattering, and wave-like tunnelling between branches, on forces from r²SCAN+rVV10", "program": "The DFT code, phono3py 4.13 and FourPhonon 1.3, with our own scripts for the force constants", "known_error": "In our tests near 300 K, some in PBEsol, crystals that were too anharmonic for this method or had imaginary modes came out at 0.3 to 4 times the measured value."}, "notes": ["An element's sites are numbered in the order in which the structure lists them.", "Wavevectors q are in the reciprocal axes of the conventional cell.", "The remaining notes are on the crystal's structure and ground state.", "The gap in r²SCAN+rVV10 is typically 20 to 30% too narrow, by our tests."], "caution": "Some of these results are doubtful; see the notes after them.", "values": {"conductivity_W_per_m_K": null}, "structure": {"cell": {"a": 5.941, "b": 6.537, "c": 12.358, "alpha": 92.8, "beta": 96.39, "gamma": 106.06}, "sites": [["K", "2i", 0.1013, 0.3149, 0.1086], ["H", "2i", 0.1899, 0.8581, 0.2483], ["H", "2i", 0.3358, 0.3584, 0.4679], ["H", "2i", 0.3585, 0.8747, 0.4417], ["H", "2i", 0.4066, 0.8323, 0.7132], ["H", "2i", 0.4204, 0.7381, 0.8746], ["H", "2i", 0.5081, 0.3822, 0.6636], ["H", "2i", 0.4781, 0.0114, 0.1302], ["C", "2i", 0.0208, 0.7539, 0.4981], ["C", "2i", 0.0755, 0.8082, 0.3103], ["C", "2i", 0.1172, 0.7603, 0.6147], ["C", "2i", 0.1683, 0.2651, 0.7183], ["C", "2i", 0.1696, 0.8167, 0.4186], ["C", "2i", 0.2232, 0.3157, 0.5312], ["C", "2i", 0.3187, 0.3271, 0.6397], ["O", "2i", 0.0072, 0.2959, 0.3137], ["O", "2i", 0.1511, 0.0988, 0.9062], ["O", "2i", 0.253, 0.4832, 0.907], ["O", "2i", 0.3508, 0.8314, 0.6331], ["O", "2i", 0.4639, 0.7056, 0.1406], ["O", "2i", 0.5247, 0.85, 0.8386], ["S", "2i", 0.2867, 0.2851, 0.8578]], "relaxed_in": "r²SCAN+rVV10", "starting_structure": "a measured one from the Crystallography Open Database"}, "ground_state": {"method": "r²SCAN+rVV10", "program": "dft", "energy_above_hull_meV_per_atom": 145, "magnetic_order": "none"}, "notes_on_the_results": {"notes": ["The conductivity isn't settled, since the calculation gives its phonons a mean width of 21.1% of their frequencies, counting none as over 100%, which is too wide for the method, whose limit is 8%. That width may be the method's error, since the crystal has stiff bonds, with phonons up to 3633 cm⁻¹, and where such bonds swing, as in a molecular ion, this method can overstate four-phonon scattering. Without four-phonon scattering, whose calculated rates are unsure once they are so high, the mean width would be 4.7%. The fitted force constants give no imaginary phonon.", "The solution itself came to 1.51 W/(m K), as a mean over directions. That and the figures below may be far off, and count as no values. In our tests, crystals that were too anharmonic mostly came out at 0.4 to 0.9 times their measured conductivities, but CuI at 4 times. The force constants were fitted to the forces in 142 randomly displaced supercells, with Born charges found by perturbation theory with r²SCAN.", "By direction, the solution came to 1.92 W/(m K) along a, 0.97 along b and 1.46 along c, and its principal values are 0.89, 1.42 and 2.21. The lowest lies 17° from b.", "The heat capacity is 1.81 MJ/(m³ K). In displacements as large as classical thermal motion's, the cubic forces are 13% of the harmonic ones. The strongest bonds set that figure, which says little of a loosely held atom. Over all the modes, most of which carry little heat, the phonons' widths are on average 21.1% of their frequencies, and would be 4.7% without four-phonon scattering. Four-phonon collisions make 37% of the scattering of those that carry the heat.", "Half of the heat is carried by phonons below 31 cm⁻¹, and nine tenths below 91, in a spectrum that reaches 3633 and whose widest gap runs from 1719 to 2935. Half is carried by free paths of over 4.2 nm, in modes that hold 0.70% of the heat capacity. Half is carried by phonons that are faster than 2.1 km/s, and half by those that live longer than 2.1 ps. These medians follow whichever modes still carry the heat, so more scattering can raise them. Those figures are of the mean over directions. In the worst one, half of the heat is carried by modes that hold 0.60% of the heat capacity, and the carriers' velocities have a median component that way of 1.7 km/s, and their lifetimes a median of 1.4 ps. In the best, those are 0.19%, 1.7 km/s and 3.7 ps.", "By frequency, in steps of 20 cm⁻¹ from zero, the shares of the heat are 27, 31, 22, 8, 4, 2, 1 and 1%, with 4% above 160. By branch, counted from the lowest at each wavevector, the first 6 carry 36, 20, 14, 5, 8 and 1%, and the other 126 together 16%.", "These are the 8 modes with the largest shares of the heat on this mesh of 105 wavevectors, each with its number of equivalent wavevectors, its frequency, speed and lifetime, and their joint share: branch 1 at q = (0, 1/5, 0), ×2, 13 cm⁻¹, 2.1 km/s, 10.0 ps, 6.5%; branch 3 at q = (1/7, 0, 0), ×2, 31 cm⁻¹, 3.8 km/s, 4.0 ps, 6.3%; branch 1 at q = (1/7, −1/5, 0), ×2, 11 cm⁻¹, 2.4 km/s, 7.7 ps, 6.0%; branch 2 at q = (1/7, 0, 0), ×2, 18 cm⁻¹, 2.4 km/s, 6.7 ps, 4.4%; branch 1 at q = (0, 0, 1/3), ×2, 8 cm⁻¹, 1.5 km/s, 12 ps, 3.9%; branch 1 at q = (1/7, 0, 0), ×2, 16 cm⁻¹, 2.4 km/s, 4.9 ps, 3.1%; branch 2 at q = (0, 1/5, 0), ×2, 24 cm⁻¹, 2.1 km/s, 3.0 ps, 2.1%; branch 1 at q = (1/7, 0, −1/3), ×2, 21 cm⁻¹, 2.2 km/s, 3.4 ps, 2.0%. The modes nearest Γ also stand for the longer waves that the mesh misses, so their shares, and those of the lowest frequencies, depend on the mesh. The four-phonon rates are sampled at random, so the lifetime and share of a mode that is scattered mostly that way can be far off.", "It would be 16% higher without four-phonon scattering, the same with one isotope of each element, and the same by relaxation times. Tunnelling between modes gives 84% of it, or 1.3 W/(m K), which is left out of the shares of the heat above. Our own correction for the longest sound waves, which phono3py's mesh samples poorly, gives 4% of the conductivity. In grains of 100 nm, whose walls scatter every phonon, it is 1.49 W/(m K), or 99% as much. That includes 1.3 W/(m K) of tunnelling, which was calculated again with the walls' scattering added to the modes' widths. Of the heat in those grains, tunnelling aside, half is carried below 35 cm⁻¹ and nine tenths below 94, and the lowest three branches carry 68%. With tunnelling, the conductivity within such a grain is 1.89 W/(m K) along a, 0.96 along b and 1.45 along c. Tunnelling isn't calculated again for the mean values without four-phonon scattering and with one isotope of each element, but is held at 1.3 W/(m K).", "By the fitted force constants, the lowest optical mode at Γ is 38 cm⁻¹, with 45% of its kinetic energy on O (11% on O6), 20% on C, 18% on S and 14% on K; and the lowest mode of the waves that double the cell, at q = (0, 0, 1/2), is 13 cm⁻¹, with 42% of its kinetic energy on C, 35% on O and 11% on S. Under 40 cm⁻¹ the fit can be off by tens of cm⁻¹, and can hide a weak instability. A mode can be low because its atoms are heavy, so these shares needn't show which atom is held most loosely.", "At 300 K its phonons are strongly damped. Heat then also shifts their frequencies, which is left out, and can change the value by a third or more. The widths and the four-phonon share may be too high, and the conductivity too low, since the crystal has stiff bonds, with phonons up to 3633 cm⁻¹, and where such bonds swing, as in a molecular ion, this method can overstate four-phonon scattering. Hydrogen's zero-point motion is large, and its effect on the force constants is left out. In our test, r²SCAN gave LiH 1.5 times its measured conductivity, and NaH 3 times a pressed pellet's.", "In its harmonic spectrum, by frozen waves, a mode at Γ or on the zone's boundary is too soft, beside the calculation's noise, to be sure of its frequency or that it's real.", "The remaining notes are on the crystal's structure and ground state.", "Its volume ends 6% smaller than in the measured structure from which it began."]}, "run_times": {"this_property": ["Drawing of randomly displaced supercells: 14 s on 4 vCPUs (AMD EPYC).", "r²SCAN+rVV10 single point, 146 runs: from 5 s (132 atoms, 2 k-points) to 42 s (220 atoms, 6 k-points) on 16 vCPUs, summing to 35 min.", "r²SCAN DFPT permittivity and Born charges with their ground state (44 atoms, 24 k-points, further k-points of its own for the field's response): 17 s on 16 vCPUs (AMD EPYC).", "phono3py and FourPhonon, phonon Boltzmann transport with three-phonon scattering and randomly sampled four-phonon processes, after a fit of force constants to given forces (44 atoms, 105 three-phonon q-points): 75 min on 16 vCPUs (AMD EPYC).", "Together these used 30 vCPU-hours."]}}